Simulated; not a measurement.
{"molecule": "SeCl", "what": "The cross section and rate for the ionisation of selenium monochloride by electrons, with its polarisability, in the gas", "formula": "ClSe", "about": "Each species is calculated as one molecule in vacuum, in its lowest form found. Molecules are chosen to fill series, and some have never been made.", "series": ["The ions of MCl, in the gas", "The ions of SeX, in the gas", "The ions of SeOₙCl, in the gas", "The ions of SeClₙ, in the gas"], "method": {"structure": "The lowest form found of the neutral, a doublet, from starts that the learned potential OrbMol-v2 proposed. It was relaxed in ωB97X-D3(BJ), in PySCF.", "cross_section": "The binary-encounter-Bethe (BEB) model of Kim and Rudd (Phys. Rev. A 50, 3954), a formula with no fitted constant, on the binding and kinetic energies of Hartree–Fock orbitals from PySCF 2.15.1. Those are in def2-TZVP. The level with the largest share (94%) of the orbital that ωB97X-D3(BJ)'s ion lacks is moved to ωB97M-V's vertical ionisation energy, as is any that lies above that, and the others keep Hartree–Fock's energies, which are often too deep. The rates depend strongly on those levels, so they're rougher than the peak. It's the total over all the ions that a collision gives, but leaves out excitation followed by autoionisation. Orbitals of like energies are listed together. Atoms beyond Ne have that basis uncontracted, and SBKJC core potentials, after Huo and Kim (Chem. Phys. Lett. 319, 576). Ionisation from those cores is left out.", "on_G₀W₀'s_levels": "The same sum, on ωB97X-D3(BJ)'s orbitals in that basis, with their binding energies from PySCF's G₀W₀ (density-fitted, by analytic continuation), and with no level moved. Each estimates a band of the photoelectron spectrum, without spin–orbit coupling, though beyond about 20 eV a real band often breaks up into satellites. Levels that DFT puts deeper than 40 eV only keep DFT's energies, and are marked so. A level's make-up is Löwdin's, in the free atoms' orbitals. Each spin has levels of its own, which only roughly stand for the ion's multiplets.", "dipole_and_polarisability": "ωB97M-V without its VV10 term, in PySCF, with all electrons in x2c-TZVPPall and diffuse functions. The polarisability is the electronic part alone, from the dipole in small static fields."}, "checks_against_measurements": ["On 13 measured peak cross sections of main-group molecules (etchants, CO2 and halides of Si, Ga, Ge and Sn), BEB on Hartree–Fock's levels is off by a mean of 1.54 Å² (20.6%), and it misses the limits that were set beforehand (20% in values, 50% in their differences, and 85% of those with the right sign). Its mean signed error is -9.8%, and its largest is 3.71 Å². Its differences between related molecules are 38% off, and 10 of the 11 that are clearly not zero have the right sign. On those 13, BEB on G₀W₀'s levels is off by 22.7%, and misses the limits too. On 7 more (alcohols, oxides of nitrogen and C2H2), which are too few to judge, the two are off by 12.5% and 20.6%, or 16.1% and 19.5% with a rough value for SiMe4.", "The rates, and the cross sections away from the peak, aren't checked.", "On 240 measured photoelectron bands up to 20 eV, of 50 small closed-shell molecules with no metal (matched in order), G₀W₀ is off by a mean of 0.24 eV (1.6%) and at most 1.0 eV, which passes the limit of 3% that was set beforehand. On 58 measured first bands of closed shells, many with heavy atoms, G₀W₀ is off by a mean of 0.15 eV (1.3%) and at most 0.5 eV, which passes the limit of 3% that was set beforehand. Radicals' aren't checked.", "On 16 measured polarisabilities (of hydrides, halides, three metallocenes and OsO4), ωB97M-V is off by a mean of 0.31 Å³ (3.6%), which passes the limit of 6% that was set beforehand, as do its trends. It had no case like this one, so this counts as unchecked."], "vertical_ionisation_energy_eV": {"ωB97M-V": 9.42, "PBE0-D3(BJ)": 9.37, "r²SCAN-D4": 9.31, "B2GP-PLYP-D3(BJ)": 9.34, "CCSD(T)": 9.38}, "Hartree–Fock_orbitals_[binding_eV,kinetic_eV,electrons]": [[9.5, 18.5, 1, "moved to the ionisation energy"], [9.9, 19.0, 1], [11.3, 20.9, 1], [13.2, 21.7, 1], [13.9, 20.7, 2], [14.3, 21.1, 1], [14.6, 20.3, 2], [22.6, 14.3, 1], [24.9, 14.5, 1], [30.8, 13.1, 2]], "BEB_cross_section_Å²": {"10 eV": 0.0685, "12 eV": 0.505, "15 eV": 1.41, "20 eV": 3.26, "30 eV": 5.46, "50 eV": 7.02, "70 eV": 7.15, "100 eV": 6.71, "200 eV": 5.04, "500 eV": 2.83, "1000 eV": 1.68}, "its_peak": {"eV": 64, "Å²": 7.18}, "BEB_rate_coefficient_for_Maxwellian_electrons_m³_per_s": {"kT = 2 eV": {"value": 2.5e-16, "with_the_methods'_highest_and_lowest_ionisation_energies": [2.5e-16, 2.6e-16]}, "kT = 3 eV": {"value": 1.9e-15, "with_the_methods'_highest_and_lowest_ionisation_energies": [1.9e-15, 2e-15]}, "kT = 5 eV": {"value": 1.2e-14, "with_the_methods'_highest_and_lowest_ionisation_energies": [1.2e-14, 1.2e-14]}, "kT = 10 eV": {"value": 5.6e-14, "with_the_methods'_highest_and_lowest_ionisation_energies": [5.6e-14, 5.7e-14]}}, "on_G₀W₀'s_levels": {"G₀W₀_levels_[binding_eV,kinetic_eV,electrons,make-up]": [[9.3, 18.9, 1, "80% Se 4p"], [9.6, 19.3, 1, "78% Se 4p, 22% Cl 3p"], [10.5, 20.5, 1, "70% Se 4p, 30% Cl 3p"], [12.7, 21.3, 1, "87% Cl 3p"], [13.1, 20.7, 2, "79% Cl 3p, 20% Se 4p"], [13.6, 19.9, 1, "70% Cl 3p, 29% Se 4p"], [14.0, 21.3, 1, "55% Cl 3p, 31% Se 4p"], [14.3, 21.5, 1, "56% Cl 3p, 31% Se 4p"], [20.9, 14.7, 1, "69% Se 4s"], [21.9, 14.9, 1, "68% Se 4s, 22% Cl 3s"], [26.6, 13.1, 2, "72% Cl 3s"]], "BEB_cross_section_Å²": {"10 eV": 0.112, "12 eV": 0.631, "15 eV": 1.75, "20 eV": 3.71, "30 eV": 6.11, "50 eV": 7.71, "70 eV": 7.79, "100 eV": 7.27, "200 eV": 5.42, "500 eV": 3.02, "1000 eV": 1.79}, "its_peak": {"eV": 62, "Å²": 7.84}, "BEB_rate_coefficient_for_Maxwellian_electrons_m³_per_s": {"kT = 2 eV": 3.1e-16, "kT = 3 eV": 2.3e-15, "kT = 5 eV": 1.4e-14, "kT = 10 eV": 6.3e-14}, "agreement": "Its first level, at 9.26 eV, is 1% below ωB97M-V's vertical ionisation energy without its spin–orbit shift. Its peak is 9% above that on Hartree–Fock's levels, and its rate at kT = 3 eV is 20% above theirs."}, "in_ωB97M-V": {"dipole_moment_D": 0.78, "mean_polarisability_Å³": 6.27}, "atoms_in_ωB97X-D3(BJ)_Å": "Se 0.000 0.000 0.000; Cl -0.009 -1.929 0.870", "run_times": ["ωB97X-D3(BJ) relaxations of a neutral species, with its vibrations, and its single points in four functionals and with spin–orbit coupling, and its ions at that structure, its Hartree–Fock orbitals and its dipole in small fields, in PySCF (2 atoms): 121 s on 4 vCPUs (AMD EPYC).", "ωB97X-D3(BJ) single points of a neutral and its cation, with the neutral's Hartree–Fock orbitals and G0W0 levels, in PySCF (2 atoms): 20 s on 4 vCPUs (AMD EPYC)."]}